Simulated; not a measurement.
{"property": "XPS core-level shifts at a defect", "host": "crystalline InGaZnO₄, with Ga and Zn ordered in rows", "formula": "InGaZnO4", "space_group": "P2/m", "defect": "Sn on a site of Ga next to a vacancy of Ga", "symbol": "Sn_Ga–v_Ga(-2)", "charge": -2, "series": ["Core-level shifts of Sn in crystalline InGaZnO₄, with Ga and Zn ordered in rows", "Core-level shifts of the host's atoms around a guest on a site of Ga next to a vacancy of Ga in crystalline InGaZnO₄, with Ga and Zn ordered in rows"], "method": "Every value is calculated by DFT, and not measured, in the plane-wave PAW program VASP 6.6.1. The cell has 168 sites, on a lattice from r²SCAN in our DFT code, with one mean-value k-point, a cutoff of 410 eV, a finer grid for the density than usual and the PAW files Ga_d_GW, In_d, O, Sn_d and Zn. The start is the lowest state of this charge in an earlier search of many sites, shapes and spins, in r²SCAN and HSE06. Its relaxation is in the meta-GGA r²SCAN, as a closed shell. That state's bonds, charges and core levels are used to choose at most three atoms, within 5.5 Å of the defect. On that structure, r²SCAN, the screened hybrid HSE06 and the GGA PBEsol give each one's binding energy as the difference of two total energies (ΔSCF), without and with a whole core hole. Its electron leaves the cell, the valence electrons relax, and the atoms and the other core electrons are held. The hole has no spin, and there is no spin–orbit coupling. Such an energy holds a constant of the PAW file, so only its shift is given, from a reference in the same supercell. Our own code aligns each cell with the perfect one by its far atoms' core levels, and takes out the potential of a charged defect's images, as Kumagai and Oba's point charges (Phys. Rev. B 89, 195205) in the crystal's calculated static permittivity. Bader charges are from critic2, with the smooth valence density summed in the whole density's basins, so they can differ from all-electron ones. The warm-ups start from neutral atoms' density, which in a charged cell draws a harmless warning from VASP's mixer (BRMIX).", "definitions": "A positive shift is to a higher binding energy. It's that between two peaks of one sample, with one Fermi level, in the limit of few defects. A defect that moves the Fermi level also moves all the peaks together, which isn't counted. A charged defect's own potential is counted, with no screening by free carriers or by a nearby defect of the other sign. The initial-state part is from the Kohn–Sham core level in the ground state, and the screening part is the rest, which is negative where the electrons screen the hole better than at the reference. The final state is the one that an SCF with a closed shell reached, and there are no satellites, widths or intensities. Few atoms lie beside a dilute defect, so a shift doesn't show that its peak could be seen. A small v is a vacancy.", "lab_check": "This method missed its lab check, whose mark was a mean miss of 25%. On 36 shifts of a host's atom with one or two known bonds changed, r²SCAN's mean miss was 0.63 eV, or 56% of the measured shifts' mean size (59% in HSE06 and 52% in PBEsol). Of the 34 that were measured at 0.3 eV or more, it gave 33 the right sign and 1 almost no shift, but it gave the smaller shift of Si–H in silicon the wrong sign. All are lines of O, C, Si, Ge or As, so no metal's line was checked, and none was measured at a lone defect in a bulk crystal. They are of the same bond at a surface, at an interface or in a film, where its strain, screening and charge differ. Our shift was too large in 13 of the 14 where our defect was charged (mostly O–H), and too small in 15 of the 22 where it was neutral. On 6 shifts between two forms of a guest, mostly in heavily doped or implanted samples, r²SCAN's mean miss was 2.55 eV (89%), with every sign right. Most of that miss is from two shifts in SiO₂ between forms of opposite charge, which it made about 2.5 times too large.", "known_error": "In our tests in r²SCAN, a cell about twice as large moved 35 shifts at 16 charged defects by a mean 0.02 eV (1.5% of their mean size) and at most 0.08, and 12 shifts at 6 neutral ones by a mean 0.04 eV (6%) and at most 0.15, at a deep defect in silicon. A cutoff of 600 eV with harder PAW files for the light elements moved 20 shifts by a mean 0.01 eV (0.7%). Like atoms' core levels in the perfect cells differ by up to 0.04 eV, and mostly by under 0.01, so a shift of under 0.1 eV means little. Searching 61 defects again, with three times the random moves, found a lower state at 7 of their 183 stable charges (4%).", "lines": [{"line": "Sn 3d", "atom": "Sn1", "which": "the defect's own Sn", "neighbours_in_r²SCAN": "5 O at 1.95 to 2.07 Å", "Bader_charge_in_r²SCAN_e": 2.44, "against": "the line of Sn_Ga(+1) in the same crystal", "shift_eV": {"r²SCAN": -1.42, "HSE06": -1.45, "PBEsol": -1.35}, "agreement_between_methods": "The three methods agree on the sign. They span 0.10 eV, or 7% of their mean size.", "parts_in_r²SCAN_eV": {"initial_state": -1.43, "screening": 0.01}, "alignment_and_images_included_in_r²SCAN_eV": -0.94, "reference_sites_in_r²SCAN": [{"neighbours": "5 O at 1.97 to 2.12 Å", "Bader_charge_e": 2.44}]}, {"line": "O 1s", "atom": "O3", "which": "the O whose bonds the defect changes most, or one of several such, which is on or near a site of its own, 2.0 Å from the nearest part of the defect", "neighbours_in_r²SCAN": "2 Zn at 1.91 Å and 1 Sn at 1.98 Å", "Bader_charge_in_r²SCAN_e": -1.25, "against": "the line of O on the same kind of site in the perfect crystal", "shift_eV": {"r²SCAN": -1.13, "HSE06": -1.16, "PBEsol": -1.11}, "shift_from_the_mean_line_of_all_its_sites_eV": {"r²SCAN": -1.06, "HSE06": -1.1, "PBEsol": -1.01}, "agreement_between_methods": "The three methods agree on the sign. They span 0.05 eV, or 4% of their mean size.", "parts_in_r²SCAN_eV": {"initial_state": -1.13, "screening": 0.0}, "alignment_and_images_included_in_r²SCAN_eV": -0.58, "reference_sites_in_r²SCAN": [{"is_this_atom's": true, "share": 0.25, "neighbours": "2 Ga at 1.88 to 2.15 Å and 2 Zn at 1.97 to 1.98 Å", "Bader_charge_e": -1.3, "shift_from_the_mean_eV": 0.07}, {"share": 0.25, "neighbours": "2 Ga at 1.89 to 1.90 Å and 2 Zn at 1.99 to 2.34 Å", "Bader_charge_e": -1.3, "shift_from_the_mean_eV": 0.27}, {"share": 0.25, "neighbours": "1 Zn at 1.98 Å and 3 In at 2.15 to 2.17 Å", "Bader_charge_e": -1.28, "shift_from_the_mean_eV": -0.24}, {"share": 0.25, "neighbours": "1 Ga at 1.94 Å and 3 In at 2.21 to 2.23 Å", "Bader_charge_e": -1.3, "shift_from_the_mean_eV": -0.1}]}, {"line": "Zn 2p", "atom": "Zn11", "which": "the Zn whose bonds the defect changes most, or one of several such, which is on or near a site of its own, 3.1 Å from the nearest part of the defect", "neighbours_in_r²SCAN": "5 O at 1.97 to 2.08 Å", "Bader_charge_in_r²SCAN_e": 1.35, "against": "the line of Zn in the perfect crystal", "shift_eV": {"r²SCAN": -1.07, "HSE06": -1.1, "PBEsol": -1.01}, "agreement_between_methods": "The three methods agree on the sign. They span 0.09 eV, or 8% of their mean size.", "parts_in_r²SCAN_eV": {"initial_state": -1.05, "screening": -0.02}, "alignment_and_images_included_in_r²SCAN_eV": -0.55, "reference_sites_in_r²SCAN": [{"neighbours": "5 O at 1.97 to 2.34 Å", "Bader_charge_e": 1.33}]}], "structure_in_r²SCAN": {"shape": "One Sn lies on a 5-fold site of Ga, with 5 O at 1.95 to 2.07 Å. A 5-fold site of Ga is empty, 3.01 Å from the Sn.", "largest_force_eV_per_Å": 0.04, "nearest_and_most_shifted_atoms": {"columns": "atom, x, y and z (Å from the defect's middle), Bader charge (e), and initial-state shift (eV; Ga 2p, O 1s, Sn 3d and Zn 2p) from its own site in the perfect crystal, or for one of the defect's own atoms from its reference", "rows": ["Sn1 -0.818 -0.470 1.172 +2.44 -1.43", "O2 0.851 0.495 1.453 -1.28 -0.88", "O3 -1.050 -0.596 -0.791 -1.25 -1.13", "O4 -2.543 0.596 1.166 -1.31 -0.46", "O5 -0.755 -2.498 1.147 -1.31 -0.45", "O6 -0.933 -0.540 3.238 -1.30 -0.38", "O7 0.831 0.474 -3.270 -1.23 -1.65", "O8 2.671 -0.642 -0.782 -1.27 -1.85", "O9 0.775 2.641 -0.772 -1.26 -1.83", "Zn10 2.539 -0.485 1.212 +1.35 -1.03", "Zn11 0.856 2.448 1.218 +1.35 -1.05", "Zn12 -0.807 -2.422 -1.314 +1.32 -0.65", "Zn13 -2.508 0.526 -1.316 +1.32 -0.64", "Zn14 2.479 3.301 -1.246 +1.32 -0.88", "Zn15 4.105 0.491 -1.253 +1.32 -0.88", "Ga16 2.490 -2.388 -1.185 +1.91 -0.94", "O17 -0.937 3.366 1.153 -1.32 -1.03", "O18 2.442 -2.498 1.112 -1.32 -0.99"]}, "references": {"Sn_Ga(+1)": "One Sn lies on a 5-fold site of Ga, with 5 O at 1.97 to 2.12 Å."}, "primitive_cell_Å": ["6.6346 0.0248 0.0275", "-1.6479 2.8543 0.0000", "1.6985 0.9806 8.6074"], "supercell_matrix": [[-2, -3, 1], [0, 3, -1], [-1, -3, -1]], "nearest_image_Å": 13.2}, "run_times": ["r²SCAN relaxation in VASP, with core levels and a triplet's single point, 2 runs (167 to 168 atoms): 2,759 to 3,264 s each on 16 vCPUs (AMD EPYC).", "r²SCAN relaxation of the perfect cell in VASP, with core levels (168 atoms): 1,183 s on 16 vCPUs (AMD EPYC).", "r²SCAN single point in VASP, and its Bader charges in critic2, 3 runs (167 to 168 atoms): 760 to 1,367 s each on 16 vCPUs (AMD EPYC).", "r²SCAN single points without a core hole and with each, in VASP, from a semilocal warm-up, 4 runs (167 to 168 atoms): 1,094 to 2,516 s each on 16 vCPUs (AMD EPYC).", "HSE06 single point without a core hole, in VASP, from a semilocal warm-up, 3 runs (167 to 168 atoms): 2,800 to 3,777 s each on 16 vCPUs (AMD EPYC, Intel Xeon).", "HSE06 single point with a core hole, in VASP, from a semilocal warm-up, 9 runs (167 to 168 atoms): 2,636 to 3,961 s each on 16 vCPUs (AMD EPYC, Intel Xeon).", "PBEsol single points without a core hole and with each, in VASP, from a semilocal warm-up, 4 runs (167 to 168 atoms): 537 to 3,202 s each on 16 vCPUs (AMD EPYC).", "PBEsol single point without a core hole, in VASP, from a semilocal warm-up (168 atoms): 293 s on 16 vCPUs (AMD EPYC)."]}